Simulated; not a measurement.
{"formula": "VNiRh2", "space_group": "R-3m", "property": "relaxed structure and formation energy", "method": {"name": "r²SCAN", "program": "dft", "known_error": "On magnetic metals in our tests, it missed measured formation enthalpies by 0.08 eV per atom and volumes by 2% on average. Its competing phases and elements may have used any of our builds. Put on one zero, their energies agreed within 0.13 meV per atom in nine of ten, but about one magnetic run in fifty ended in another state."}, "notes": ["A learned potential took the relaxation's first steps, and DFT finished it. No distortion of lower symmetry was looked for, except any that an order of spins or orbitals brings, so the crystal may be unstable against one.", "The hull is built from a list of measured and predicted phases of these elements, in the same method. Most of those were relaxed by a learned potential and then loosely by DFT, which in a few left the potential's cell as it was.", "In our tests the cohesive energies of 22 transition metals missed by 0.4 eV per atom on average, and a compound carries its elements' errors in proportion.", "The states at the Fermi level are averaged over about 0.1 eV.", "A label such as V1 counts that element's sites, in the structure's order.", "The formation energy is relative to bcc V, ferromagnetic fcc Ni and fcc Rh.", "Our list of phases has no other structure of this formula, so none was compared."], "caution": "Some of these results are doubtful; see the notes after them.", "structure": {"cell": {"a": 5.304, "c": 18.864}, "sites": [["V", "3a", 0, 0, 0], ["V", "6c", 0, 0, 0.2176], ["Ni", "9e", 0.5, 0, 0], ["Rh", "18h", 0.1657, 0.8343, 0.5586]], "relaxed_in": "r²SCAN", "before_relaxation": {"source": "a guess, made by putting other elements into another crystal's structure, and relaxing or resizing it with learned potentials", "space_group": "R-3m", "cell": {"a": 5.295, "c": 18.915}, "sites": [["V", "3a", 0, 0, 0], ["V", "6c", 0, 0, 0.2183], ["Ni", "9e", 0.5, 0, 0], ["Rh", "18h", 0.1655, 0.8345, 0.5584]]}}, "values": {"formation_energy_eV_per_atom": -0.337, "energy_above_hull_meV_per_atom": 20, "cohesive_energy_eV_per_atom": 5.39, "band_gap_eV": 0.0, "states_at_fermi_level_per_eV_per_atom": 0.64, "unenhanced_sommerfeld_coefficient_mJ_per_K2_per_mol_of_atoms": 1.51, "density_g_per_cm3": 10.26, "volume_Å3_per_atom": 12.76, "magnetic_order": "ferrimagnetic", "kind_of_order_is_decided_in_this_method": false, "net_moment_μB_per_formula_unit": 0.5, "dimensions_of_bonding": 3, "is_polar": false, "nearest_neighbours_Å": {"Ni–Rh": 2.55, "V–Rh": 2.55}, "neighbours": {"V1": "6 Rh at 2.55 Å and 6 Ni at 2.65 Å [cuboctahedron]", "V2": "9 Rh (3 at 2.58 and 6 at 2.66 Å) and 3 Ni at 2.67 Å [anticuboctahedron]", "Ni": "4 Rh at 2.55 Å, 4 V (2 at 2.65 and 2 at 2.67 Å) and 4 Ni at 2.65 Å [cuboctahedron]", "Rh": "2 Ni at 2.55 Å, 4 V (1 at 2.55, 1 at 2.58 and 2 at 2.66 Å) and 6 Rh (2 at 2.64, 2 at 2.67 and 2 at 2.68 Å) [anticuboctahedron]"}, "shortest_distances_of_other_pairs_Å": {"V–V": 3.62}, "lowest_mixture_of_other_formulas": [{"formula": "VRh3", "space_group": "P6_3/mmc", "share_of_atoms": 0.667, "formation_energy_eV_per_atom": -0.424, "structure_is_from": "the Materials Project"}, {"formula": "VNi3", "space_group": "I4/mmm", "share_of_atoms": 0.333, "formation_energy_eV_per_atom": -0.223, "structure_is_from": "the Materials Project"}], "energy_above_that_mixture_meV_per_atom": 20}, "notes_on_the_results": {"notes": ["The VRh₃ in the mixture lies 9 meV per atom below a measured form, which is in space group Pm-3m (COD 1523066).", "The relaxed crystal is itself among the listed phases, one built by analogy with a form of VCo₂Ni.", "The magnetic order is undecided, since the lowest states are too close to rank with confidence. DFT often gives a metal weak moments that the real one lacks, so this one's may not be real."]}, "run_times": {"relaxation_and_ground_state": ["The learned potential PET-OMat, first guess at the structure, which DFT may not use (12 atoms): 10 s on 4 vCPUs (AMD EPYC).", "r²SCAN single point, 7 runs (12 atoms): from 9 s (245 k-points, light settings) to 30 s (245 k-points, spin-polarised, light settings) on 4 vCPUs (AMD EPYC), summing to 2.1 min.", "r²SCAN single point, 10 runs (spin-polarised): from 10 s (24 atoms, 121 k-points, light settings) to 40 s (24 atoms, 128 k-points, light settings) on 16 vCPUs (AMD EPYC), summing to 3.6 min.", "r²SCAN relaxation, 2 runs (spin-polarised, 5 steps): 21 s (12 atoms, 245 k-points) and 54 s (24 atoms, 392 k-points) on 16 vCPUs (AMD EPYC).", "r²SCAN single point with band energies (12 atoms, 784 k-points, bands at 165 k-points, spin-polarised): 35 s on 16 vCPUs (AMD EPYC).", "Together these used 96 vCPU-minutes."]}}